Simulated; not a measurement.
{"material": "amorphous SiO₂/largely crystalline HfO₂ with an oxide layer of 50% Ba and 50% Dy", "family": "dipole layers between amorphous silica and largely crystalline hafnia", "design": {"dopant": "Dy", "codopant": "Ba", "share": 50}, "added_cations_1e14_per_cm2": {"Ba": 3.63, "Dy": 3.63}, "method": "Learned potentials made this structure. NEP89 quenched the two films, and PET-MAD relaxed them, and then, with every mass set to 25 u, melted the middle of the stack at 5000 K, held it at 3200 K for 4.5 ps, cooled it to 1400 K in 9 ps and then to 100 K, and relaxed it. r²SCAN in our DFT code at 500 eV (PAW, Γ point, dipole correction) then relaxed it for up to 12 steps, towards 0.12 eV/Å. Atoms tagged 0 stayed where the potentials put them, and those tagged 2 moved as one body. The undoped stacks' and crystalline oxides' values were calculated beforehand in our DFT code, with the same PAW files. A threshold shift is the vacuum step of a blank, which is the same stack with a layer of HfO₂, less this stack's. The learned potential is poor for open 4f shells, so it melted Y in place of Dy, and only the DFT relaxation tells the two apart. There Dy is trivalent, with its 4f electrons held in the core, so their levels are left out of the gap.", "check_against_measurements": "This method missed its check: for six elements, differences between mean shifts were 0.32 V off, where 0.25 was allowed and predicting no change gives 0.44. That supports a large change's direction, and not its size. The other quantities are unchecked. No measured shift was compared for Ba. Measured with Dy alone, in other stacks: about −0.25 V from a 1 nm cap, of which an unknown share reached the interface (Van Elshocht et al., Journal of Vacuum Science and Technology B 27, 209, 2009).", "limits": "There is no silicon channel, gate metal or fixed charge, and the layer was put at the interface by hand. The potentials have no explicit long-range electrostatics. PET-MAD's energies favour large dipoles more than r²SCAN's do, so it probably exaggerates differences between layers. The slab's free faces can set its gap. The melt's height is fixed by an assumed volume for each oxide, which the added thickness mostly repeats.", "note": "This is one small glass. Its step scatters from glass to glass by 0.6 to 1.2 V, depending on the layer, so only the mean of many is a prediction. A state's shares are as our DFT code divides it among the atoms, and another division would give other shares.", "caution": "Some of these results are doubtful; see the notes after them.", "zero_of_the_shifts": "The blank only adds HfO₂ to HfO₂, which should shift nothing, yet its vacuum step lies 0.26 ± 0.05 V from that of the stack with no layer, for an unknown cause. So the zero of these shifts is unsure by about that much, and those from the blank were mostly more negative than the measured ones.", "threshold_shift_of_all_cells_V": {"mean": -0.98, "standard_error": 0.08, "cells": 128, "mean_from_the_stack_with_no_layer": -0.715}, "r2SCAN": {"vacuum_step_hafnia_less_silica_eV": -1.351, "slab_gap_eV": 4.054, "highest_filled_state_shares": {"O": 0.93, "Si": 0.04, "Hf": 0.0, "Ba": 0.03, "Dy": 0.0}, "lowest_empty_state_shares": {"O": 0.53, "Si": 0.02, "Hf": 0.22, "Ba": 0.17, "Dy": 0.06}, "threshold_shift_V": -0.266, "largest_force_left_eV_per_angstrom": 0.075, "dopants": {"Ba": {"effective_coordination_number": 5.48, "oxygen_bond_angstrom": 2.772, "share_of_its_oxygens_on_Si": 0.55, "share_of_its_oxygens_on_Hf": 0.55}, "Dy": {"effective_coordination_number": 5.12, "oxygen_bond_angstrom": 2.253, "share_of_its_oxygens_on_Si": 0.68, "share_of_its_oxygens_on_Hf": 0.42}}, "Si_O_Si_bridges": 41, "oxygens_on_one_Si": 14, "O_O_bonds": 0}, "structure_from_the_learned_potentials": {"cell_angstrom": [10.5, 10.5, 29.0], "elements": "O O O O Si O Si O O O O O Si O O Si Si Si O Si Si O O O Si O Si O O Si O O O Si O O O O O Si Si O O Si O O O O O Si Si O O O O O O Si Si O Si O O O Si Si O O Si O O Si O O Hf Hf O O O O O O O O O Hf Hf O Hf O Hf Hf Hf Hf O O Hf O Hf O O O O O O O O Hf Hf O Hf Hf Hf O O O Hf O O O O O O Hf O Hf O O O O O O Hf Hf O O O Hf O O O O Hf Hf O Ba Ba Dy Ba Dy Dy Ba O O O O Dy O O O O O", "tags": "101100001101111010111001000011101101111100010001011101000000111001010010112112121122211212111222212212111212222211222221211211111212212111122212111111111111111111", "positions_angstrom": [[2.095, 6.469, 10.171], [8.443, 6.073, 7.666], [6.348, 5.37, 12.307], [4.402, 1.943, 12.402], [9.724, 2.888, 8.147], [2.887, 0.908, 7.851], [4.263, 3.494, 6.819], [10.034, 6.24, 5.656], [0.734, 8.802, 10.054], [4.059, 8.306, 16.29], [4.219, 4.968, 6.152], [8.826, 5.909, 12.592], [3.288, 1.904, 9.136], [3.87, 8.377, 10.079], [0.569, 7.17, 12.236], [7.697, 0.242, 5.677], [0.774, 7.252, 10.641], [8.454, 5.959, 6.032], [6.679, 1.71, 10.957], [4.791, 5.885, 12.013], [5.573, 8.412, 15.733], [3.634, 6.554, 8.014], [2.22, 6.694, 5.85], [9.947, 6.603, 9.991], [1.938, 1.7, 6.765], [7.77, 4.581, 5.442], [6.352, 8.117, 5.936], [4.83, 7.526, 5.792], [7.802, 5.369, 10.107], [5.214, 1.103, 11.248], [0.682, 4.644, 13.236], [3.028, 2.708, 6.063], [8.936, 8.789, 8.821], [9.054, 5.614, 9.084], [8.655, 2.882, 6.96], [9.035, 2.112, 9.506], [4.629, 7.521, 12.401], [3.784, 4.913, 12.767], [2.668, 9.564, 12.125], [8.284, 2.009, 10.989], [7.491, 9.409, 8.32], [9.236, 10.458, 5.233], [0.541, 7.594, 7.751], [1.885, 10.401, 13.333], [6.641, 9.567, 5.204], [3.904, 3.24, 8.412], [10.012, 4.357, 8.782], [6.821, 9.713, 9.717], [6.643, 8.289, 7.519], [3.582, 6.839, 9.59], [7.818, 4.994, 11.692], [6.505, 8.877, 17.025], [7.672, 0.173, 7.311], [2.867, 10.282, 14.602], [0.144, 10.117, 7.518], [0.609, 8.67, 5.349], [5.844, 3.1, 6.648], [0.024, 8.908, 8.599], [0.727, 7.261, 6.15], [7.322, 1.73, 5.124], [10.365, 6.053, 13.245], [2.245, 2.453, 10.227], [4.603, 5.862, 10.384], [1.306, 0.767, 5.593], [0.179, 10.134, 5.888], [4.064, 8.88, 11.625], [0.671, 2.4, 7.566], [8.333, 3.464, 11.795], [3.73, 6.478, 6.417], [7.495, 7.1, 5.39], [4.424, 1.026, 9.866], [7.357, 3.101, 6.031], [8.141, 7.29, 18.524], [2.524, 1.932, 19.626], [7.649, 7.115, 23.447], [1.289, 3.573, 19.729], [0.189, 6.759, 17.953], [8.797, 1.865, 23.875], [0.515, 0.208, 18.077], [9.123, 3.616, 22.062], [5.728, 0.887, 17.824], [5.647, 8.952, 19.882], [3.547, 5.361, 23.873], [1.149, 3.612, 21.869], [1.11, 8.864, 23.828], [1.598, 0.025, 19.731], [9.532, 1.524, 18.322], [8.798, 8.863, 23.875], [6.404, 3.567, 19.802], [6.398, 3.617, 21.863], [4.105, 8.624, 18.36], [3.908, 1.972, 17.974], [1.26, 7.171, 19.722], [7.649, 3.615, 23.449], [3.553, 8.868, 23.872], [6.356, 8.866, 23.817], [4.989, 8.867, 22.342], [0.188, 8.859, 20.228], [10.24, 8.866, 22.353], [3.552, 1.866, 23.871], [1.444, 1.49, 13.157], [3.868, 3.615, 22.054], [8.146, 0.003, 18.316], [2.444, 5.335, 20.126], [2.749, 7.035, 18.155], [3.873, 7.116, 22.062], [3.23, 10.466, 18.118], [4.988, 1.867, 22.342], [7.652, 0.114, 23.449], [1.108, 1.867, 23.83], [10.24, 1.866, 22.354], [2.402, 3.614, 23.452], [6.604, 0.387, 19.566], [8.627, 9.62, 15.281], [9.121, 7.118, 22.057], [6.352, 5.366, 23.819], [2.402, 7.115, 23.453], [6.399, 7.114, 21.861], [1.151, 7.118, 21.868], [5.178, 5.33, 20.28], [3.872, 0.118, 22.055], [10.267, 3.58, 18.279], [5.269, 6.802, 18.27], [2.407, 0.115, 23.454], [5.243, 1.855, 20.2], [6.609, 6.971, 19.699], [8.486, 5.245, 16.665], [0.043, 1.8, 20.205], [5.208, 3.761, 18.161], [1.104, 5.37, 23.821], [2.549, 3.886, 17.983], [8.794, 5.368, 23.872], [4.986, 5.365, 22.344], [3.8, 5.346, 18.701], [6.356, 1.868, 23.816], [2.72, 8.757, 19.91], [10.45, 5.414, 20.237], [9.23, 5.486, 18.529], [7.799, 2.173, 19.501], [9.125, 0.115, 22.063], [1.151, 0.114, 21.873], [6.4, 0.114, 21.862], [7.285, 0.257, 16.32], [10.236, 5.368, 22.348], [6.365, 7.08, 15.218], [7.847, 8.873, 11.662], [6.314, 4.291, 15.544], [4.626, 1.061, 14.475], [0.771, 4.416, 15.968], [9.601, 0.811, 14.124], [2.374, 3.277, 12.163], [1.374, 8.803, 16.126], [0.476, 9.717, 13.769], [3.822, 2.3, 16.058], [10.209, 6.658, 14.745], [9.147, 1.607, 16.311], [8.321, 7.476, 16.212], [7.661, 5.143, 19.784], [5.229, 10.035, 11.868], [6.687, 1.738, 15.099], [8.896, 0.912, 12.024], [5.817, 9.758, 14.842]]}, "structure_after_r2SCAN": {"cell_angstrom": [10.5, 10.5, 29.0], "elements": "O O O O Si O Si O O O O O Si O O Si Si Si O Si Si O O O Si O Si O O Si O O O Si O O O O O Si Si O O Si O O O O O Si Si O O O O O O Si Si O Si O O O Si Si O O Si O O Si O O Hf Hf O O O O O O O O O Hf Hf O Hf O Hf Hf Hf Hf O O Hf O Hf O O O O O O O O Hf Hf O Hf Hf Hf O O O Hf O O O O O O Hf O Hf O O O O O O Hf Hf O O O Hf O O O O Hf Hf O Ba Ba Dy Ba Dy Dy Ba O O O O Dy O O O O O", "tags": "101100001101111010111001000011101101111100010001011101000000111001010010112112121122211212111222212212111212222211222221211211111212212111122212111111111111111111", "positions_angstrom": [[2.215, 6.501, 10.158], [8.443, 6.073, 7.666], [6.518, 5.274, 12.29], [4.654, 1.914, 12.2], [9.724, 2.888, 8.147], [2.887, 0.908, 7.851], [4.263, 3.494, 6.819], [10.034, 6.24, 5.656], [0.792, 8.823, 10.021], [4.716, 7.974, 15.804], [4.219, 4.968, 6.152], [9.05, 5.76, 12.611], [3.369, 1.855, 9.098], [4.135, 8.303, 9.988], [0.694, 7.152, 12.152], [7.697, 0.242, 5.677], [0.874, 7.269, 10.568], [8.454, 5.959, 6.032], [6.875, 1.672, 10.848], [4.977, 5.835, 12.01], [6.227, 8.127, 15.263], [3.634, 6.554, 8.014], [2.22, 6.694, 5.85], [10.038, 6.611, 9.946], [1.938, 1.7, 6.765], [7.77, 4.581, 5.442], [6.352, 8.117, 5.936], [4.83, 7.526, 5.792], [7.898, 5.38, 10.13], [5.422, 1.041, 11.037], [0.97, 4.533, 12.968], [3.028, 2.708, 6.063], [8.939, 8.769, 8.802], [9.103, 5.64, 9.066], [8.655, 2.882, 6.96], [9.147, 2.058, 9.454], [4.879, 7.493, 12.333], [3.964, 4.919, 12.822], [2.915, 9.545, 11.906], [8.466, 1.938, 10.937], [7.491, 9.409, 8.32], [9.236, 10.458, 5.233], [0.541, 7.594, 7.751], [2.322, 10.388, 13.204], [6.641, 9.567, 5.204], [3.904, 3.24, 8.412], [10.012, 4.357, 8.782], [6.865, 9.708, 9.734], [6.643, 8.289, 7.519], [3.711, 6.784, 9.584], [7.994, 4.923, 11.684], [7.018, 8.637, 16.651], [7.672, 0.173, 7.311], [3.455, 10.254, 14.33], [0.144, 10.117, 7.518], [0.609, 8.67, 5.349], [5.844, 3.1, 6.648], [0.024, 8.908, 8.599], [0.727, 7.261, 6.15], [7.322, 1.73, 5.124], [10.649, 5.922, 13.098], [2.352, 2.317, 10.228], [4.696, 5.766, 10.387], [1.306, 0.767, 5.593], [0.179, 10.134, 5.888], [4.314, 8.831, 11.512], [0.671, 2.4, 7.566], [8.492, 3.385, 11.76], [3.73, 6.478, 6.417], [7.495, 7.1, 5.39], [4.602, 0.993, 9.682], [7.357, 3.101, 6.031], [9.004, 7.009, 18.126], [3.407, 1.614, 19.237], [8.593, 6.786, 23.02], [2.158, 3.257, 19.298], [1.089, 6.395, 17.537], [9.741, 1.537, 23.448], [1.355, -0.088, 17.662], [10.067, 3.288, 21.635], [6.587, 0.639, 17.468], [6.512, 8.617, 19.478], [4.491, 5.033, 23.445], [2.094, 3.284, 21.442], [2.054, 8.536, 23.4], [2.491, -0.297, 19.294], [10.348, 1.198, 17.951], [9.742, 8.535, 23.448], [7.317, 3.248, 19.387], [7.342, 3.289, 21.435], [4.979, 8.294, 17.869], [4.77, 1.676, 17.61], [2.17, 6.832, 19.296], [8.594, 3.286, 23.021], [4.497, 8.54, 23.444], [7.301, 8.538, 23.389], [5.933, 8.539, 21.915], [1.091, 8.525, 19.792], [11.185, 8.537, 21.926], [4.496, 1.537, 23.444], [1.761, 1.45, 13.106], [4.813, 3.286, 21.627], [8.962, -0.371, 17.941], [3.351, 5.003, 19.732], [3.639, 6.669, 17.735], [4.817, 6.787, 21.635], [4.111, 10.165, 17.696], [5.932, 1.538, 21.914], [8.596, -0.215, 23.021], [2.052, 1.538, 23.403], [11.184, 1.538, 21.927], [3.346, 3.285, 23.025], [7.466, 0.045, 19.2], [9.205, 9.304, 14.951], [10.066, 6.79, 21.63], [7.296, 5.037, 23.392], [3.346, 6.786, 23.025], [7.343, 6.785, 21.433], [2.095, 6.789, 21.441], [6.089, 5.006, 19.857], [4.816, -0.211, 21.628], [11.134, 3.262, 17.833], [6.16, 6.457, 17.83], [3.351, -0.214, 23.026], [6.134, 1.552, 19.798], [7.474, 6.651, 19.284], [9.226, 4.924, 16.327], [0.934, 1.488, 19.784], [6.104, 3.439, 17.762], [2.049, 5.041, 23.393], [3.432, 3.558, 17.59], [9.739, 5.039, 23.444], [5.93, 5.036, 21.917], [4.692, 5.016, 18.306], [7.3, 1.539, 23.388], [3.608, 8.432, 19.442], [11.352, 5.073, 19.809], [10.094, 5.167, 18.105], [8.686, 1.826, 19.131], [10.069, -0.214, 21.635], [2.095, -0.214, 21.445], [7.344, -0.214, 21.435], [7.974, -0.019, 15.992], [11.18, 5.04, 21.92], [7.071, 6.82, 14.808], [7.955, 8.819, 11.747], [7.114, 3.921, 15.215], [5.33, 0.815, 14.071], [1.718, 4.377, 15.61], [10.054, 0.712, 13.873], [2.663, 3.208, 12.089], [2.038, 8.552, 15.81], [0.99, 9.63, 13.691], [4.751, 2.065, 15.696], [10.728, 6.5, 14.601], [9.757, 1.342, 16.02], [8.968, 7.195, 15.875], [8.555, 4.833, 19.374], [5.428, 10.027, 11.787], [7.525, 1.365, 14.596], [9.138, 0.802, 11.86], [6.47, 9.439, 14.345]]}, "notes_on_the_results": {"known_limit": "Where our DFT code holds a lanthanide's 4f shell in the core, it uses pslibrary's PAW files with an added f projector. That projector was set by agreement with VASP, so a repeat in VASP isn't wholly independent. "}, "run_times": ["melt and quench of 2 cells with the learned potential PET-MAD, 64 runs (162 atoms): 2,044 to 5,319 s each on 4 vCPUs (AMD EPYC, Intel Xeon).", "r²SCAN relaxation in our DFT code, 128 runs (162 atoms): 120 to 1,355 s each on 16 vCPUs (AMD EPYC, Intel Xeon).", "HSE06 single point in our DFT code, 4 runs (162 atoms): 487 to 841 s each on 16 vCPUs (AMD EPYC)."]}